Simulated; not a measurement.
{"formula": "BaGeS3", "space_group": "P2_1/c", "property": "surface energy and band edges", "of": {"face": "(1 0 -1)", "termination": "BaS, with S at 0.42 Å beneath it as cut"}, "method": {"name": "r²SCAN+rVV10 on a slab, with HSE06 for the band edges that are marked so", "program": "dft", "known_error": "In our tests on ten faces, ionisation energies were on average 0.4 eV off in HSE06 and 0.8 in r²SCAN, and up to 1.1 and 1.7 too low (MgO), and seven faces' affinities 0.3 and 0.4 eV off on average, and up to 0.9 and 1.2; the surface energy is untested."}, "notes": ["The band edges are the crystal's own, and leave out the face's states in the gap.", "The cut breaks 15.9 Ba–S (3.28 to 3.59 Å) bonds per nm², for the two new faces together.", "The slab is bare and stoichiometric. A learned potential (PET-OMat) chose its cut and starting positions, from which r²SCAN+rVV10 relaxed it, with its middle held. A reconstruction may have been missed.", "The remaining notes are on the crystal's structure and ground state.", "The gap in r²SCAN+rVV10 is typically 20 to 30% too narrow, by our tests."], "values": {"surface_energy_J_per_m2": 0.56, "ionisation_energy_eV": 5.17, "electron_affinity_eV": 2.44, "ionisation_energy_hse06_eV": 5.58, "electron_affinity_hse06_eV": 2.12, "gap_at_face_eV": 2.32, "filled_surface_states_above_valence_top_eV": 0.41, "tensile_surface_stress_averaged_over_directions_N_per_m": -0.1, "outer_atoms_move_out_from_slab_middle_A": {"Ba": -0.47, "S": -0.05}}, "structure": {"cell": {"a": 15.248, "b": 5.764, "c": 13.397, "beta": 115.77}, "sites": [["Ba", "4e", 0.1365, 0.241, 0.106], ["Ba", "4e", 0.363, 0.7472, 0.4696], ["Ge", "4e", 0.0751, 0.6547, 0.3064], ["Ge", "4e", 0.4253, 0.1572, 0.7328], ["S", "4e", 0.0773, 0.2413, 0.8154], ["S", "4e", 0.1026, 0.7495, 0.4746], ["S", "4e", 0.1793, 0.7389, 0.2418], ["S", "4e", 0.3219, 0.2436, 0.5651], ["S", "4e", 0.3984, 0.2503, 0.8744], ["S", "4e", 0.4222, 0.7388, 0.2378]], "relaxed_in": "r²SCAN+rVV10", "starting_structure": "a calculated one from the Materials Project", "slab": {"atoms": 80, "thickness_A": 24.0, "surface_cell": {"a": 5.76, "b": 15.31, "gamma": 90.0}}}, "ground_state": {"method": "r²SCAN+rVV10", "program": "dft", "energy_above_hull_meV_per_atom": 0, "magnetic_order": "none"}, "run_times": {"this_property": ["The learned potential PET-OMat, first guess at the structure, which DFT may not use (40 atoms): 9 s on 4 vCPUs (Intel Xeon).", "The learned potential PET-OMat, screening and relaxations of candidate slabs, 3 runs (at most 128 atoms): from 1.8 min (1 face) to 18 min (14 faces) on 16 vCPUs (AMD EPYC), summing to 22 min.", "r²SCAN+rVV10 single point, 9 runs: from 7 s (40 atoms, 16 k-points) to 61 s (80 atoms, 8 k-points, cell with vacuum) on 16 vCPUs (AMD EPYC), summing to 4.8 min.", "r²SCAN+rVV10 single point, 4 runs (40 atoms): from 26 s (16 k-points) to 62 s (8 k-points, cell with vacuum) on 4 vCPUs, summing to 3.1 min.", "r²SCAN+rVV10 relaxation in a fixed cell (40 atoms, 6 k-points, cell with vacuum, 5 steps): 1.8 min on 4 vCPUs (Intel Xeon Platinum 8375C).", "r²SCAN+rVV10 relaxation in a fixed cell, 5 runs (6 k-points, cell with vacuum): from 44 s (40 atoms, 9 steps) to 94 s (80 atoms, 8 steps) on 16 vCPUs (AMD EPYC), summing to 5.9 min.", "r²SCAN+rVV10 single point with band energies, 4 runs: from 16 s (40 atoms, 12 k-points, bands at 1 k-point) to 2.5 min (80 atoms, 8 k-points, bands at 18 k-points, cell with vacuum) on 16 vCPUs (AMD EPYC), summing to 7.5 min.", "HSE06 single point with band energies (40 atoms, 9 k-points, bands at 4 k-points): 36 s on 32 vCPUs (AMD EPYC).", "HSE06 single point, 3 runs (40 atoms, 3 k-points, cell with vacuum): 44 to 59 s each on 16 vCPUs (AMD EPYC), summing to 2.6 min.", "Together these used 12 vCPU-hours.", "These runs were for 3 cuts of its faces together."]}}